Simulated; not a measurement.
{"material": "amorphous Ca₀.₉Hf₀.₁O₁.₁ on GaN", "family": "amorphous insulators on GaN and silicon carbide", "design": {"channel": "GaN", "host": "Ca", "guest": "Hf", "share": 0.1, "nitrogen": 0}, "what": "one periodic stack of partly crystallised Ca₀.₉Hf₀.₁O₁.₁ and GaN(0001), with two interfaces", "formula": "Ca50Ga120Hf5H18N120O69", "method": "Quenched from the melt with the learned potential PET-MAD, and partly relaxed in r²SCAN with the channel's inner planes held. The barriers use this stack's line-up, HSE06 edges for the channel, and dielectric-dependent PBE0 edges for the vibrating glass. The channel is two mirrored halves, whose backs are capped with hydrogen and face each other across a gap.", "check_against_measurements": {"summary": "Barriers for holes were compared with 18 photoemission values from three groups, mostly of simple oxides on GaN. A change of insulator within one group's values was 0.63 eV off, against 1.03 eV for predicting no change, but among the metal oxides alone it was hardly better than predicting no change. Barriers for electrons failed the same check (1.6 eV off, no better than no change), and oxynitrides, the interface's own dipole and the other properties are unchecked.", "properties": {"barrier for holes": {"bar": "missed, with an error in a change of 0.63 eV, where 0.5 was allowed and predicting no change gives 1.03", "least_change_taken_as_resolved": "0.65 eV"}}, "failed": {"barrier for electrons": "an error in a change of 1.63 eV, against a bar of 0.50 and 1.60 for predicting no change"}}, "known_limit": "Against 12 measured cases on GaN and SiC, ten of this method's conduction edges were within about 0.8 eV, as often high as low. MgO's was about 3 eV too low, and that of an oxide of Al and Ti 1.5 eV too high. So a change in the barrier for electrons between insulators was no better than predicting none.", "caveats": ["By our own rule, a cell is partly crystallised if its cations' strongest Bragg peak is over half a perfect crystal's. Glassy ones have 0.15 to 0.4 of it, and some lie between.", "The hybrid's gaps of these glasses can miss those of real films by about 2 eV either way. Silica's is 9.9 eV against a measured 8.9 (Afanas'ev and Stesmans, 2000), and MgO's barriers on GaN are 2.3 eV for holes and 0.1 for electrons, against a measured 1.2 and 2.8 (Supardan and colleagues, 2019)."], "quench_ps": 13.8, "partly_crystallised": true, "strongest_bragg_peak_of_the_cations": 0.516, "barriers_ev": {"electrons": 0.876, "holes": 0.884}, "r2scan_gap_at_one_k_point_ev": 1.277, "largest_force_left_ev_angstrom": 0.082, "structure_from_learned_potential": {"lattice_angstrom": [[9.567, 5.524, 0.0], [-9.567, 5.524, 0.0], [0.0, 0.0, 58.533]], "sites_fractional": [["Ga", 0.0059, 0.5006, 0.4804], ["Ga", 0.1654, 0.8362, 0.4786], ["Ga", 0.0013, 0.004, 0.4817], ["Ga", 0.1717, 0.3308, 0.4723], ["Ga", 0.3331, 0.67, 0.4806], ["Ga", 0.3456, 0.1636, 0.482], ["Ga", 0.4988, 0.5015, 0.4804], ["Ga", 0.6699, 0.8276, 0.4784], ["Ga", 0.5103, 0.9983, 0.48], ["Ga", 0.6736, 0.3383, 0.4806], ["Ga", 0.8354, 0.6639, 0.4806], ["Ga", 0.834, 0.1667, 0.4713], ["N", 0.1674, 0.6676, 0.4683], ["N", 0.3419, 0.9989, 0.4686], ["N", 0.1742, 0.1638, 0.4694], ["N", 0.3325, 0.5031, 0.468], ["N", 0.5032, 0.8297, 0.4683], ["N", 0.5037, 0.3346, 0.4695], ["N", 0.6683, 0.661, 0.468], ["N", 0.8368, 0.0011, 0.4677], ["N", 0.6687, 0.1701, 0.4678], ["N", 0.8401, 0.4995, 0.4686], ["N", 0.9966, 0.8375, 0.4687], ["N", 0.004, 0.3327, 0.4673], ["Ga", 0.1671, 0.6672, 0.4353], ["Ga", 0.3344, 0.9998, 0.4355], ["Ga", 0.1677, 0.1627, 0.4349], ["Ga", 0.3364, 0.5036, 0.4344], ["Ga", 0.5, 0.8329, 0.4352], ["Ga", 0.5002, 0.3335, 0.436], ["Ga", 0.6673, 0.6652, 0.4351], ["Ga", 0.8339, 0.9972, 0.4341], ["Ga", 0.6634, 0.1671, 0.4341], ["Ga", 0.8339, 0.5003, 0.4355], ["Ga", 0.9987, 0.8329, 0.4355], ["Ga", 0.001, 0.336, 0.4332], ["N", 0.0, 0.5, 0.424], ["N", 0.1667, 0.8333, 0.424], ["N", 0.0, 0.0, 0.424], ["N", 0.1667, 0.3333, 0.424], ["N", 0.3333, 0.6667, 0.424], ["N", 0.3333, 0.1667, 0.424], ["N", 0.5, 0.5, 0.424], ["N", 0.6667, 0.8333, 0.424], ["N", 0.5, 0.0, 0.424], ["N", 0.6667, 0.3333, 0.424], ["N", 0.8333, 0.6667, 0.424], ["N", 0.8333, 0.1667, 0.424], ["Ga", 0.0, 0.5, 0.3906], ["Ga", 0.1667, 0.8333, 0.3906], ["Ga", 0.0, 0.0, 0.3906], ["Ga", 0.1667, 0.3333, 0.3906], ["Ga", 0.3333, 0.6667, 0.3906], ["Ga", 0.3333, 0.1667, 0.3906], ["Ga", 0.5, 0.5, 0.3906], ["Ga", 0.6667, 0.8333, 0.3906], ["Ga", 0.5, 0.0, 0.3906], ["Ga", 0.6667, 0.3333, 0.3906], ["Ga", 0.8333, 0.6667, 0.3906], ["Ga", 0.8333, 0.1667, 0.3906], ["N", 0.1667, 0.6667, 0.3797], ["N", 0.3333, 1.0, 0.3797], ["N", 0.1667, 0.1667, 0.3797], ["N", 0.3333, 0.5, 0.3797], ["N", 0.5, 0.8333, 0.3797], ["N", 0.5, 0.3333, 0.3797], ["N", 0.6667, 0.6667, 0.3797], ["N", 0.8333, 1.0, 0.3797], ["N", 0.6667, 0.1667, 0.3797], ["N", 0.8333, 0.5, 0.3797], ["N", 0.0, 0.8333, 0.3797], ["N", 1.0, 0.3333, 0.3797], ["Ga", 0.1667, 0.6667, 0.3462], ["Ga", 0.3333, 1.0, 0.3462], ["Ga", 0.1667, 0.1667, 0.3462], ["Ga", 0.3333, 0.5, 0.3462], ["Ga", 0.5, 0.8333, 0.3462], ["Ga", 0.5, 0.3333, 0.3462], ["Ga", 0.6667, 0.6667, 0.3462], ["Ga", 0.8333, 1.0, 0.3462], ["Ga", 0.6667, 0.1667, 0.3462], ["Ga", 0.8333, 0.5, 0.3462], ["Ga", 0.0, 0.8333, 0.3462], ["Ga", 1.0, 0.3333, 0.3462], ["N", 0.0, 0.5, 0.3353], ["N", 0.1667, 0.8333, 0.3353], ["N", 0.0, 0.0, 0.3353], ["N", 0.1667, 0.3333, 0.3353], ["N", 0.3333, 0.6667, 0.3353], ["N", 0.3333, 0.1667, 0.3353], ["N", 0.5, 0.5, 0.3353], ["N", 0.6667, 0.8333, 0.3353], ["N", 0.5, 0.0, 0.3353], ["N", 0.6667, 0.3333, 0.3353], ["N", 0.8333, 0.6667, 0.3353], ["N", 0.8333, 0.1667, 0.3353], ["Ga", 0.0, 0.5, 0.3019], ["Ga", 0.1667, 0.8333, 0.3019], ["Ga", 0.0, 0.0, 0.3019], ["Ga", 0.1667, 0.3333, 0.3019], ["Ga", 0.3333, 0.6667, 0.3019], ["Ga", 0.3333, 0.1667, 0.3019], ["Ga", 0.5, 0.5, 0.3019], ["Ga", 0.6667, 0.8333, 0.3019], ["Ga", 0.5, 0.0, 0.3019], ["Ga", 0.6667, 0.3333, 0.3019], ["Ga", 0.8333, 0.6667, 0.3019], ["Ga", 0.8333, 0.1667, 0.3019], ["N", 0.1667, 0.6667, 0.2909], ["N", 0.3333, 1.0, 0.2909], ["N", 0.1667, 0.1667, 0.2909], ["N", 0.3333, 0.5, 0.2909], ["N", 0.5, 0.8333, 0.2909], ["N", 0.5, 0.3333, 0.2909], ["N", 0.6667, 0.6667, 0.2909], ["N", 0.8333, 1.0, 0.2909], ["N", 0.6667, 0.1667, 0.2909], ["N", 0.8333, 0.5, 0.2909], ["N", 0.0, 0.8333, 0.2909], ["N", 1.0, 0.3333, 0.2909], ["H", 0.3333, 1.0, 0.2735], ["H", 0.1667, 0.1667, 0.2735], ["H", 0.3333, 0.5, 0.2735], ["H", 0.5, 0.8333, 0.2735], ["H", 0.6667, 0.6667, 0.2735], ["H", 0.6667, 0.1667, 0.2735], ["H", 0.8333, 0.5, 0.2735], ["H", 0.0, 0.8333, 0.2735], ["H", 1.0, 0.3333, 0.2735], ["Ga", 0.9965, 0.4983, 0.0066], ["Ga", 0.1678, 0.8413, 0.9992], ["Ga", 0.9884, 0.9888, 0.9987], ["Ga", 0.1712, 0.3357, 0.9979], ["Ga", 0.3266, 0.6677, 0.9991], ["Ga", 0.3308, 0.165, 0.0081], ["Ga", 0.501, 0.4963, 0.9983], ["Ga", 0.6583, 0.8216, 0.9965], ["Ga", 0.5005, 0.995, 0.0001], ["Ga", 0.6588, 0.3217, 0.9972], ["Ga", 0.8416, 0.6657, 0.9991], ["Ga", 0.8409, 0.1759, 0.9981], ["N", 0.1622, 0.6709, 0.0113], ["N", 0.3365, 0.9997, 0.0124], ["N", 0.1598, 0.1624, 0.0101], ["N", 0.3352, 0.5027, 0.0099], ["N", 0.496, 0.8273, 0.0108], ["N", 0.5004, 0.3311, 0.0117], ["N", 0.6709, 0.662, 0.0099], ["N", 0.8257, 0.9984, 0.0091], ["N", 0.668, 0.1637, 0.0102], ["N", 0.8245, 0.4899, 0.0109], ["N", 0.0009, 0.8334, 0.0116], ["N", 0.0072, 0.3359, 0.0119], ["Ga", 0.1685, 0.6691, 0.0449], ["Ga", 0.3341, 0.9976, 0.0455], ["Ga", 0.1624, 0.1659, 0.0446], ["Ga", 0.3341, 0.5007, 0.0434], ["Ga", 0.5005, 0.8322, 0.0438], ["Ga", 0.5033, 0.3363, 0.045], ["Ga", 0.6674, 0.6669, 0.0432], ["Ga", 0.8307, 0.999, 0.043], ["Ga", 0.6673, 0.1667, 0.0435], ["Ga", 0.8298, 0.499, 0.0446], ["Ga", 0.0, 0.8334, 0.0443], ["Ga", 0.0005, 0.3313, 0.045], ["N", 0.0, 0.5, 0.0553], ["N", 0.1667, 0.8333, 0.0553], ["N", 0.0, 0.0, 0.0553], ["N", 0.1667, 0.3333, 0.0553], ["N", 0.3333, 0.6667, 0.0553], ["N", 0.3333, 0.1667, 0.0553], ["N", 0.5, 0.5, 0.0553], ["N", 0.6667, 0.8333, 0.0553], ["N", 0.5, 0.0, 0.0553], ["N", 0.6667, 0.3333, 0.0553], ["N", 0.8333, 0.6667, 0.0553], ["N", 0.8333, 0.1667, 0.0553], ["Ga", 0.0, 0.5, 0.0887], ["Ga", 0.1667, 0.8333, 0.0887], ["Ga", 0.0, 0.0, 0.0887], ["Ga", 0.1667, 0.3333, 0.0887], ["Ga", 0.3333, 0.6667, 0.0887], ["Ga", 0.3333, 0.1667, 0.0887], ["Ga", 0.5, 0.5, 0.0887], ["Ga", 0.6667, 0.8333, 0.0887], ["Ga", 0.5, 0.0, 0.0887], ["Ga", 0.6667, 0.3333, 0.0887], ["Ga", 0.8333, 0.6667, 0.0887], ["Ga", 0.8333, 0.1667, 0.0887], ["N", 0.1667, 0.6667, 0.0997], ["N", 0.3333, 1.0, 0.0997], ["N", 0.1667, 0.1667, 0.0997], ["N", 0.3333, 0.5, 0.0997], ["N", 0.5, 0.8333, 0.0997], ["N", 0.5, 0.3333, 0.0997], ["N", 0.6667, 0.6667, 0.0997], ["N", 0.8333, 1.0, 0.0997], ["N", 0.6667, 0.1667, 0.0997], ["N", 0.8333, 0.5, 0.0997], ["N", 0.0, 0.8333, 0.0997], ["N", 1.0, 0.3333, 0.0997], ["Ga", 0.1667, 0.6667, 0.1331], ["Ga", 0.3333, 1.0, 0.1331], ["Ga", 0.1667, 0.1667, 0.1331], ["Ga", 0.3333, 0.5, 0.1331], ["Ga", 0.5, 0.8333, 0.1331], ["Ga", 0.5, 0.3333, 0.1331], ["Ga", 0.6667, 0.6667, 0.1331], ["Ga", 0.8333, 1.0, 0.1331], ["Ga", 0.6667, 0.1667, 0.1331], ["Ga", 0.8333, 0.5, 0.1331], ["Ga", 0.0, 0.8333, 0.1331], ["Ga", 1.0, 0.3333, 0.1331], ["N", 0.0, 0.5, 0.144], ["N", 0.1667, 0.8333, 0.144], ["N", 0.0, 0.0, 0.144], ["N", 0.1667, 0.3333, 0.144], ["N", 0.3333, 0.6667, 0.144], ["N", 0.3333, 0.1667, 0.144], ["N", 0.5, 0.5, 0.144], ["N", 0.6667, 0.8333, 0.144], ["N", 0.5, 0.0, 0.144], ["N", 0.6667, 0.3333, 0.144], ["N", 0.8333, 0.6667, 0.144], ["N", 0.8333, 0.1667, 0.144], ["Ga", 0.0, 0.5, 0.1775], ["Ga", 0.1667, 0.8333, 0.1775], ["Ga", 0.0, 0.0, 0.1775], ["Ga", 0.1667, 0.3333, 0.1775], ["Ga", 0.3333, 0.6667, 0.1775], ["Ga", 0.3333, 0.1667, 0.1775], ["Ga", 0.5, 0.5, 0.1775], ["Ga", 0.6667, 0.8333, 0.1775], ["Ga", 0.5, 0.0, 0.1775], ["Ga", 0.6667, 0.3333, 0.1775], ["Ga", 0.8333, 0.6667, 0.1775], ["Ga", 0.8333, 0.1667, 0.1775], ["N", 0.1667, 0.6667, 0.1884], ["N", 0.3333, 1.0, 0.1884], ["N", 0.1667, 0.1667, 0.1884], ["N", 0.3333, 0.5, 0.1884], ["N", 0.5, 0.8333, 0.1884], ["N", 0.5, 0.3333, 0.1884], ["N", 0.6667, 0.6667, 0.1884], ["N", 0.8333, 1.0, 0.1884], ["N", 0.6667, 0.1667, 0.1884], ["N", 0.8333, 0.5, 0.1884], ["N", 0.0, 0.8333, 0.1884], ["N", 1.0, 0.3333, 0.1884], ["H", 0.3333, 1.0, 0.2058], ["H", 0.1667, 0.1667, 0.2058], ["H", 0.3333, 0.5, 0.2058], ["H", 0.5, 0.8333, 0.2058], ["H", 0.6667, 0.6667, 0.2058], ["H", 0.6667, 0.1667, 0.2058], ["H", 0.8333, 0.5, 0.2058], ["H", 0.0, 0.8333, 0.2058], ["H", 1.0, 0.3333, 0.2058], ["Ca", 0.5407, 0.2268, 0.8988], ["Ca", 0.832, 0.5238, 0.6351], ["O", 0.1704, 0.6716, 0.781], ["O", 0.2736, 0.4445, 0.5988], ["O", 0.2012, 0.6096, 0.8419], ["O", 0.4477, 0.8755, 0.5597], ["O", 0.0545, 0.6108, 0.6503], ["Ca", 0.41, 0.1152, 0.6694], ["O", 0.2011, 0.9023, 0.9695], ["O", 0.4648, 0.5511, 0.5582], ["Ca", 0.0058, 0.2997, 0.5771], ["Ca", 0.5585, 0.5496, 0.7921], ["O", 0.6318, 0.6412, 0.6432], ["O", 0.8797, 0.241, 0.9686], ["Hf", 0.4568, 0.5507, 0.6217], ["O", 0.143, 0.8721, 0.5551], ["O", 0.3851, 0.5028, 0.876], ["O", 0.2725, 0.662, 0.9685], ["O", 0.7077, 0.8372, 0.5085], ["Ca", 0.4206, 0.3254, 0.8585], ["O", 0.0516, 0.2755, 0.642], ["Ca", 0.0033, 0.7082, 0.7948], ["O", 0.146, 0.7658, 0.9311], ["O", 0.3756, 0.3772, 0.6407], ["O", 0.3645, 0.6436, 0.64], ["O", 0.1417, 0.817, 0.8255], ["Ca", 0.2998, 0.7607, 0.811], ["O", 0.2888, 0.1693, 0.5921], ["O", 0.5511, 0.0992, 0.6018], ["Ca", 0.6838, 0.3208, 0.5842], ["Ca", 0.363, 0.1374, 0.9541], ["O", 0.8347, 0.6415, 0.5117], ["O", 0.3291, 0.6785, 0.512], ["O", 0.2407, 0.7749, 0.6036], ["Hf", 0.0142, 0.832, 0.947], ["O", 0.4837, 0.4507, 0.9683], ["Ca", 0.2959, 0.6347, 0.8964], ["Hf", 0.3382, 0.8398, 0.9458], ["O", 0.3331, 0.18, 0.8883], ["O", 0.4233, 0.4951, 0.7553], ["Ca", 0.3803, 0.5613, 0.8388], ["O", 0.6307, 0.3769, 0.8691], ["O", 0.0256, 0.4721, 0.5105], ["O", 0.1504, 0.845, 0.509], ["O", 0.1003, 0.5248, 0.5585], ["Ca", 0.6762, 0.1328, 0.9492], ["O", 0.4724, 0.5139, 0.5105], ["Ca", 0.1248, 0.1689, 0.6157], ["Ca", 0.4473, 0.2369, 0.6219], ["O", 0.4264, 0.6555, 0.8026], ["O", 0.8131, 0.5529, 0.5595], ["O", 0.5553, 0.0019, 0.5106], ["Ca", 0.0366, 0.6761, 0.5321], ["O", 0.8401, 0.7342, 0.9259], ["Ca", 0.542, 0.1614, 0.5328], ["Ca", 0.1213, 0.4895, 0.6264], ["O", 0.1728, 0.3424, 0.9671], ["Ca", 0.7753, 0.0379, 0.5268], ["Ca", 0.8757, 0.8308, 0.5302], ["Ca", 0.6662, 0.9819, 0.5791], ["O", 0.7367, 0.8614, 0.5545], ["O", 0.4202, 0.0338, 0.9273], ["Ca", 0.6835, 0.5114, 0.9502], ["O", 0.4985, 0.2939, 0.5577], ["O", 0.5744, 0.4172, 0.9171], ["O", 0.1903, 0.2822, 0.5541], ["Ca", 0.7798, 0.847, 0.6221], ["Ca", 0.5281, 0.7228, 0.5314], ["O", 0.5631, 0.7413, 0.6012], ["Ca", 0.6751, 0.656, 0.5775], ["Ca", 0.4099, 0.4445, 0.719], ["O", 0.6053, 0.7618, 0.9675], ["O", 0.2266, 0.0791, 0.6441], ["Ca", 0.3321, 0.6639, 0.5792], ["O", 0.4501, 0.5925, 0.6905], ["O", 0.7792, 0.5934, 0.8004], ["Ca", 0.7248, 0.502, 0.8359], ["Ca", 0.0093, 0.6558, 0.5856], ["O", 0.6877, 0.3343, 0.5118], ["Ca", 0.0775, 0.4575, 0.9512], ["Ca", 0.8217, 0.1751, 0.63], ["Ca", 0.1416, 0.835, 0.6351], ["O", 0.906, 0.6267, 0.8616], ["O", 0.9554, 0.9497, 0.9682], ["Ca", 0.2239, 0.9615, 0.9031], ["O", 0.6111, 0.3168, 0.6507], ["O", 0.7972, 0.0604, 0.9292], ["Ca", 0.7509, 0.5682, 0.8924], ["O", 0.9174, 0.7346, 0.6146], ["O", 0.3621, 0.1467, 0.5126], ["Ca", 0.6192, 0.4754, 0.5305], ["O", 0.1365, 0.0296, 0.933], ["Hf", 0.107, 0.709, 0.8538], ["O", 0.7752, 0.1967, 0.5552], ["O", 0.2263, 0.7947, 0.8803], ["Ca", 0.1842, 0.0831, 0.5359], ["O", 0.3749, 0.2735, 0.6909], ["O", 0.8981, 0.4115, 0.6063], ["Ca", 0.3908, 0.5671, 0.9521], ["Ca", 0.2059, 0.2461, 0.6649], ["Ca", 0.2497, 0.6734, 0.6696], ["Ca", 0.8652, 0.3994, 0.5373], ["Ca", 0.3374, 0.8673, 0.5271], ["O", 0.3516, 0.8913, 0.659], ["Ca", 0.568, 0.7637, 0.666], ["Hf", 0.3679, 0.3521, 0.5739], ["O", 0.5387, 0.451, 0.5994], ["Ca", 0.3437, 0.3672, 0.9066], ["Ca", 0.0036, 0.1371, 0.9461], ["Ca", 0.4648, 0.8829, 0.6261], ["Ca", 0.5363, 0.4526, 0.6687], ["Ca", 0.6915, 0.8398, 0.9329], ["O", 0.8955, 0.659, 0.9695], ["O", 0.2161, 0.4613, 0.9229], ["O", 0.6819, 0.9502, 0.6423], ["O", 0.4984, 0.453, 0.8269], ["Ca", 0.3281, 0.9738, 0.5816], ["O", 0.8977, 0.094, 0.6009], ["O", 0.4818, 0.9802, 0.9691], ["O", 0.9968, 0.041, 0.5126], ["Ca", 0.2124, 0.4649, 0.5301], ["O", 0.629, 0.2974, 0.9664], ["O", 0.4356, 0.7628, 0.927], ["Ca", 0.297, 0.5739, 0.7721]]}, "structure_after_r2scan": {"lattice_angstrom": [[9.567, 5.524, 0.0], [-9.567, 5.524, 0.0], [0.0, 0.0, 58.533]], "sites_fractional": [["Ga", 0.0032, 0.5011, 0.4808], ["Ga", 0.1617, 0.8345, 0.4786], ["Ga", 0.9987, 0.0047, 0.4822], ["Ga", 0.1705, 0.3318, 0.473], ["Ga", 0.3306, 0.6705, 0.4803], ["Ga", 0.3416, 0.1621, 0.4825], ["Ga", 0.4974, 0.5028, 0.4803], ["Ga", 0.67, 0.8302, 0.4786], ["Ga", 0.5108, 0.0012, 0.4799], ["Ga", 0.6699, 0.339, 0.4813], ["Ga", 0.8334, 0.6658, 0.4818], ["Ga", 0.8342, 0.1683, 0.4718], ["N", 0.1646, 0.6667, 0.4682], ["N", 0.3398, 0.9984, 0.4689], ["N", 0.1721, 0.1643, 0.4696], ["N", 0.3313, 0.5038, 0.4679], ["N", 0.5023, 0.8315, 0.4684], ["N", 0.5003, 0.334, 0.4697], ["N", 0.6677, 0.6629, 0.4682], ["N", 0.836, 0.0023, 0.4675], ["N", 0.6691, 0.1728, 0.468], ["N", 0.8372, 0.501, 0.4692], ["N", 0.9942, 0.8378, 0.469], ["N", 0.0035, 0.3345, 0.4675], ["Ga", 0.1666, 0.6669, 0.4353], ["Ga", 0.3341, 0.9997, 0.4357], ["Ga", 0.1676, 0.163, 0.4352], ["Ga", 0.336, 0.5034, 0.4345], ["Ga", 0.5, 0.8331, 0.4353], ["Ga", 0.4997, 0.3332, 0.4362], ["Ga", 0.6676, 0.6655, 0.4354], ["Ga", 0.8339, 0.9975, 0.4343], ["Ga", 0.6636, 0.1676, 0.4344], ["Ga", 0.8336, 0.5008, 0.4359], ["Ga", 0.9979, 0.8329, 0.4358], ["Ga", 0.0011, 0.3362, 0.4335], ["N", 0.0, 0.5, 0.424], ["N", 0.1667, 0.8333, 0.424], ["N", 0.0, 0.0, 0.424], ["N", 0.1667, 0.3333, 0.424], ["N", 0.3333, 0.6667, 0.424], ["N", 0.3333, 0.1667, 0.424], ["N", 0.5, 0.5, 0.424], ["N", 0.6667, 0.8333, 0.424], ["N", 0.5, 0.0, 0.424], ["N", 0.6667, 0.3333, 0.424], ["N", 0.8333, 0.6667, 0.424], ["N", 0.8333, 0.1667, 0.424], ["Ga", 0.0, 0.5, 0.3906], ["Ga", 0.1667, 0.8333, 0.3906], ["Ga", 0.0, 0.0, 0.3906], ["Ga", 0.1667, 0.3333, 0.3906], ["Ga", 0.3333, 0.6667, 0.3906], ["Ga", 0.3333, 0.1667, 0.3906], ["Ga", 0.5, 0.5, 0.3906], ["Ga", 0.6667, 0.8333, 0.3906], ["Ga", 0.5, 0.0, 0.3906], ["Ga", 0.6667, 0.3333, 0.3906], ["Ga", 0.8333, 0.6667, 0.3906], ["Ga", 0.8333, 0.1667, 0.3906], ["N", 0.1667, 0.6667, 0.3797], ["N", 0.3333, 1.0, 0.3797], ["N", 0.1667, 0.1667, 0.3797], ["N", 0.3333, 0.5, 0.3797], ["N", 0.5, 0.8333, 0.3797], ["N", 0.5, 0.3333, 0.3797], ["N", 0.6667, 0.6667, 0.3797], ["N", 0.8333, 1.0, 0.3797], ["N", 0.6667, 0.1667, 0.3797], ["N", 0.8333, 0.5, 0.3797], ["N", 0.0, 0.8333, 0.3797], ["N", 1.0, 0.3333, 0.3797], ["Ga", 0.1667, 0.6667, 0.3462], ["Ga", 0.3333, 1.0, 0.3462], ["Ga", 0.1667, 0.1667, 0.3462], ["Ga", 0.3333, 0.5, 0.3462], ["Ga", 0.5, 0.8333, 0.3462], ["Ga", 0.5, 0.3333, 0.3462], ["Ga", 0.6667, 0.6667, 0.3462], ["Ga", 0.8333, 1.0, 0.3462], ["Ga", 0.6667, 0.1667, 0.3462], ["Ga", 0.8333, 0.5, 0.3462], ["Ga", 0.0, 0.8333, 0.3462], ["Ga", 1.0, 0.3333, 0.3462], ["N", 0.0, 0.5, 0.3353], ["N", 0.1667, 0.8333, 0.3353], ["N", 0.0, 0.0, 0.3353], ["N", 0.1667, 0.3333, 0.3353], ["N", 0.3333, 0.6667, 0.3353], ["N", 0.3333, 0.1667, 0.3353], ["N", 0.5, 0.5, 0.3353], ["N", 0.6667, 0.8333, 0.3353], ["N", 0.5, 0.0, 0.3353], ["N", 0.6667, 0.3333, 0.3353], ["N", 0.8333, 0.6667, 0.3353], ["N", 0.8333, 0.1667, 0.3353], ["Ga", 0.0, 0.5, 0.3019], ["Ga", 0.1667, 0.8333, 0.3019], ["Ga", 0.0, 0.0, 0.3019], ["Ga", 0.1667, 0.3333, 0.3019], ["Ga", 0.3333, 0.6667, 0.3019], ["Ga", 0.3333, 0.1667, 0.3019], ["Ga", 0.5, 0.5, 0.3019], ["Ga", 0.6667, 0.8333, 0.3019], ["Ga", 0.5, 0.0, 0.3019], ["Ga", 0.6667, 0.3333, 0.3019], ["Ga", 0.8333, 0.6667, 0.3019], ["Ga", 0.8333, 0.1667, 0.3019], ["N", 0.1667, 0.6667, 0.2909], ["N", 0.3333, 1.0, 0.2909], ["N", 0.1667, 0.1667, 0.2909], ["N", 0.3333, 0.5, 0.2909], ["N", 0.5, 0.8333, 0.2909], ["N", 0.5, 0.3333, 0.2909], ["N", 0.6667, 0.6667, 0.2909], ["N", 0.8333, 1.0, 0.2909], ["N", 0.6667, 0.1667, 0.2909], ["N", 0.8333, 0.5, 0.2909], ["N", 0.0, 0.8333, 0.2909], ["N", 1.0, 0.3333, 0.2909], ["H", 0.3333, 1.0, 0.2735], ["H", 0.1667, 0.1667, 0.2735], ["H", 0.3333, 0.5, 0.2735], ["H", 0.5, 0.8333, 0.2735], ["H", 0.6667, 0.6667, 0.2735], ["H", 0.6667, 0.1667, 0.2735], ["H", 0.8333, 0.5, 0.2735], ["H", 0.0, 0.8333, 0.2735], ["H", 1.0, 0.3333, 0.2735], ["Ga", 0.9968, 0.4987, 0.0067], ["Ga", 0.166, 0.8402, 0.9991], ["Ga", 0.9902, 0.9917, 0.999], ["Ga", 0.1717, 0.3371, 0.9978], ["Ga", 0.326, 0.6702, 0.9989], ["Ga", 0.3307, 0.1635, 0.0072], ["Ga", 0.4979, 0.4976, 0.9996], ["Ga", 0.6582, 0.8204, 0.9959], ["Ga", 0.5024, 0.9971, 0.0001], ["Ga", 0.662, 0.3285, 0.9973], ["Ga", 0.8426, 0.6687, 0.9992], ["Ga", 0.8395, 0.1771, 0.9982], ["N", 0.1619, 0.6715, 0.0114], ["N", 0.336, 0.9986, 0.012], ["N", 0.1616, 0.1644, 0.0102], ["N", 0.3329, 0.5046, 0.0103], ["N", 0.4978, 0.8282, 0.0104], ["N", 0.4997, 0.331, 0.0117], ["N", 0.6707, 0.6629, 0.01], ["N", 0.8252, 0.9989, 0.0089], ["N", 0.668, 0.1677, 0.0102], ["N", 0.8268, 0.4939, 0.011], ["N", 0.0014, 0.8352, 0.0117], ["N", 0.0071, 0.336, 0.0119], ["Ga", 0.1685, 0.6694, 0.0448], ["Ga", 0.3341, 0.9977, 0.0451], ["Ga", 0.163, 0.1663, 0.0444], ["Ga", 0.3332, 0.501, 0.0435], ["Ga", 0.5008, 0.8321, 0.0435], ["Ga", 0.5026, 0.3356, 0.0449], ["Ga", 0.6676, 0.6674, 0.0433], ["Ga", 0.8302, 0.9989, 0.0428], ["Ga", 0.6672, 0.1673, 0.0435], ["Ga", 0.8298, 0.4994, 0.0446], ["Ga", 0.0001, 0.8335, 0.0443], ["Ga", 0.0007, 0.3313, 0.0449], ["N", 0.0, 0.5, 0.0553], ["N", 0.1667, 0.8333, 0.0553], ["N", 0.0, 0.0, 0.0553], ["N", 0.1667, 0.3333, 0.0553], ["N", 0.3333, 0.6667, 0.0553], ["N", 0.3333, 0.1667, 0.0553], ["N", 0.5, 0.5, 0.0553], ["N", 0.6667, 0.8333, 0.0553], ["N", 0.5, 0.0, 0.0553], ["N", 0.6667, 0.3333, 0.0553], ["N", 0.8333, 0.6667, 0.0553], ["N", 0.8333, 0.1667, 0.0553], ["Ga", 0.0, 0.5, 0.0887], ["Ga", 0.1667, 0.8333, 0.0887], ["Ga", 0.0, 0.0, 0.0887], ["Ga", 0.1667, 0.3333, 0.0887], ["Ga", 0.3333, 0.6667, 0.0887], ["Ga", 0.3333, 0.1667, 0.0887], ["Ga", 0.5, 0.5, 0.0887], ["Ga", 0.6667, 0.8333, 0.0887], ["Ga", 0.5, 0.0, 0.0887], ["Ga", 0.6667, 0.3333, 0.0887], ["Ga", 0.8333, 0.6667, 0.0887], ["Ga", 0.8333, 0.1667, 0.0887], ["N", 0.1667, 0.6667, 0.0997], ["N", 0.3333, 1.0, 0.0997], ["N", 0.1667, 0.1667, 0.0997], ["N", 0.3333, 0.5, 0.0997], ["N", 0.5, 0.8333, 0.0997], ["N", 0.5, 0.3333, 0.0997], ["N", 0.6667, 0.6667, 0.0997], ["N", 0.8333, 1.0, 0.0997], ["N", 0.6667, 0.1667, 0.0997], ["N", 0.8333, 0.5, 0.0997], ["N", 0.0, 0.8333, 0.0997], ["N", 1.0, 0.3333, 0.0997], ["Ga", 0.1667, 0.6667, 0.1331], ["Ga", 0.3333, 1.0, 0.1331], ["Ga", 0.1667, 0.1667, 0.1331], ["Ga", 0.3333, 0.5, 0.1331], ["Ga", 0.5, 0.8333, 0.1331], ["Ga", 0.5, 0.3333, 0.1331], ["Ga", 0.6667, 0.6667, 0.1331], ["Ga", 0.8333, 1.0, 0.1331], ["Ga", 0.6667, 0.1667, 0.1331], ["Ga", 0.8333, 0.5, 0.1331], ["Ga", 0.0, 0.8333, 0.1331], ["Ga", 1.0, 0.3333, 0.1331], ["N", 0.0, 0.5, 0.144], ["N", 0.1667, 0.8333, 0.144], ["N", 0.0, 0.0, 0.144], ["N", 0.1667, 0.3333, 0.144], ["N", 0.3333, 0.6667, 0.144], ["N", 0.3333, 0.1667, 0.144], ["N", 0.5, 0.5, 0.144], ["N", 0.6667, 0.8333, 0.144], ["N", 0.5, 0.0, 0.144], ["N", 0.6667, 0.3333, 0.144], ["N", 0.8333, 0.6667, 0.144], ["N", 0.8333, 0.1667, 0.144], ["Ga", 0.0, 0.5, 0.1775], ["Ga", 0.1667, 0.8333, 0.1775], ["Ga", 0.0, 0.0, 0.1775], ["Ga", 0.1667, 0.3333, 0.1775], ["Ga", 0.3333, 0.6667, 0.1775], ["Ga", 0.3333, 0.1667, 0.1775], ["Ga", 0.5, 0.5, 0.1775], ["Ga", 0.6667, 0.8333, 0.1775], ["Ga", 0.5, 0.0, 0.1775], ["Ga", 0.6667, 0.3333, 0.1775], ["Ga", 0.8333, 0.6667, 0.1775], ["Ga", 0.8333, 0.1667, 0.1775], ["N", 0.1667, 0.6667, 0.1884], ["N", 0.3333, 1.0, 0.1884], ["N", 0.1667, 0.1667, 0.1884], ["N", 0.3333, 0.5, 0.1884], ["N", 0.5, 0.8333, 0.1884], ["N", 0.5, 0.3333, 0.1884], ["N", 0.6667, 0.6667, 0.1884], ["N", 0.8333, 1.0, 0.1884], ["N", 0.6667, 0.1667, 0.1884], ["N", 0.8333, 0.5, 0.1884], ["N", 0.0, 0.8333, 0.1884], ["N", 1.0, 0.3333, 0.1884], ["H", 0.3333, 1.0, 0.2058], ["H", 0.1667, 0.1667, 0.2058], ["H", 0.3333, 0.5, 0.2058], ["H", 0.5, 0.8333, 0.2058], ["H", 0.6667, 0.6667, 0.2058], ["H", 0.6667, 0.1667, 0.2058], ["H", 0.8333, 0.5, 0.2058], ["H", 0.0, 0.8333, 0.2058], ["H", 1.0, 0.3333, 0.2058], ["Ca", 0.5267, 0.2603, 0.8994], ["Ca", 0.8033, 0.5367, 0.6363], ["O", 0.1494, 0.702, 0.7792], ["O", 0.2386, 0.4597, 0.5992], ["O", 0.1788, 0.6346, 0.8376], ["O", 0.4167, 0.908, 0.56], ["O", 0.0227, 0.6249, 0.6514], ["Ca", 0.3732, 0.1271, 0.6711], ["O", 0.1926, 0.8924, 0.9691], ["O", 0.427, 0.5621, 0.5584], ["Ca", 0.9809, 0.3133, 0.5781], ["Ca", 0.538, 0.5779, 0.7914], ["O", 0.5913, 0.6569, 0.6448], ["O", 0.8759, 0.2476, 0.9691], ["Hf", 0.4197, 0.566, 0.6222], ["O", 0.0818, 0.8806, 0.556], ["O", 0.3436, 0.5105, 0.8749], ["O", 0.2737, 0.6685, 0.9685], ["O", 0.7049, 0.8455, 0.5087], ["Ca", 0.4129, 0.3608, 0.8588], ["O", 0.0168, 0.2876, 0.6425], ["Ca", 0.9867, 0.7409, 0.7939], ["O", 0.149, 0.7858, 0.9288], ["O", 0.3419, 0.3919, 0.641], ["O", 0.329, 0.66, 0.6397], ["O", 0.1361, 0.8553, 0.8235], ["Ca", 0.2874, 0.7942, 0.808], ["O", 0.2546, 0.183, 0.5932], ["O", 0.5172, 0.1165, 0.6031], ["Ca", 0.6579, 0.3402, 0.5851], ["Ca", 0.4135, 0.2426, 0.9517], ["O", 0.8272, 0.648, 0.5131], ["O", 0.3234, 0.6828, 0.5116], ["O", 0.2074, 0.7963, 0.6038], ["Hf", 0.013, 0.8411, 0.9461], ["O", 0.4706, 0.4508, 0.9699], ["Ca", 0.2761, 0.6568, 0.8984], ["Hf", 0.3385, 0.8678, 0.946], ["O", 0.3231, 0.1975, 0.8861], ["O", 0.3913, 0.5179, 0.7541], ["Ca", 0.3506, 0.5813, 0.8379], ["O", 0.6258, 0.4277, 0.8719], ["O", 0.0127, 0.4663, 0.5109], ["O", 0.1429, 0.8346, 0.5089], ["O", 0.0801, 0.5454, 0.5589], ["Ca", 0.6736, 0.1492, 0.9489], ["O", 0.4704, 0.5189, 0.5102], ["Ca", 0.0893, 0.1779, 0.6166], ["Ca", 0.414, 0.2491, 0.6228], ["O", 0.3995, 0.674, 0.8013], ["O", 0.7784, 0.5524, 0.5612], ["O", 0.5546, 0.0118, 0.5107], ["Ca", 0.026, 0.6892, 0.5343], ["O", 0.8283, 0.7319, 0.9257], ["Ca", 0.5295, 0.1629, 0.5352], ["Ca", 0.088, 0.5036, 0.6274], ["O", 0.17, 0.3427, 0.9668], ["Ca", 0.7626, 0.0437, 0.5274], ["Ca", 0.8675, 0.8398, 0.5332], ["Ca", 0.6402, 0.9969, 0.5793], ["O", 0.7089, 0.8687, 0.5549], ["O", 0.4211, 0.0619, 0.9286], ["Ca", 0.6788, 0.5489, 0.9513], ["O", 0.46, 0.2957, 0.5578], ["O", 0.5034, 0.403, 0.9237], ["O", 0.1603, 0.2921, 0.5548], ["Ca", 0.7433, 0.8573, 0.6235], ["Ca", 0.5182, 0.721, 0.5295], ["O", 0.5314, 0.7564, 0.6015], ["Ca", 0.6382, 0.6679, 0.5781], ["Ca", 0.3656, 0.4738, 0.718], ["O", 0.6145, 0.7544, 0.9666], ["O", 0.193, 0.0926, 0.6455], ["Ca", 0.302, 0.6834, 0.5794], ["O", 0.373, 0.6213, 0.6909], ["O", 0.7621, 0.6292, 0.8], ["Ca", 0.7114, 0.5441, 0.8353], ["Ca", 0.9741, 0.6782, 0.5869], ["O", 0.6718, 0.3361, 0.5126], ["Ca", 0.0728, 0.4643, 0.953], ["Ca", 0.7883, 0.1889, 0.6305], ["Ca", 0.11, 0.8483, 0.6366], ["O", 0.9025, 0.6611, 0.8593], ["O", 0.9653, 0.9603, 0.9686], ["Ca", 0.2244, 0.9822, 0.9027], ["O", 0.5738, 0.3277, 0.6521], ["O", 0.7877, 0.0675, 0.9296], ["Ca", 0.7805, 0.6132, 0.8912], ["O", 0.883, 0.747, 0.6163], ["O", 0.3479, 0.1369, 0.5132], ["Ca", 0.6062, 0.4762, 0.5313], ["O", 0.0993, 0.0233, 0.9288], ["Hf", 0.1029, 0.7435, 0.8514], ["O", 0.753, 0.2076, 0.5557], ["O", 0.2206, 0.8172, 0.8782], ["Ca", 0.1735, 0.1033, 0.5367], ["O", 0.3415, 0.3013, 0.6911], ["O", 0.8659, 0.4267, 0.6078], ["Ca", 0.3859, 0.5722, 0.9508], ["Ca", 0.172, 0.2648, 0.6653], ["Ca", 0.2188, 0.6853, 0.6719], ["Ca", 0.8508, 0.4103, 0.5373], ["Ca", 0.3369, 0.8789, 0.5245], ["O", 0.3218, 0.9073, 0.6602], ["Ca", 0.5237, 0.7814, 0.6664], ["Hf", 0.3383, 0.3637, 0.5746], ["O", 0.5048, 0.4643, 0.5997], ["Ca", 0.2919, 0.363, 0.9047], ["Ca", 0.9923, 0.1383, 0.9463], ["Ca", 0.4311, 0.903, 0.6266], ["Ca", 0.505, 0.4635, 0.6681], ["Ca", 0.6758, 0.8492, 0.9318], ["O", 0.89, 0.6659, 0.9692], ["O", 0.1973, 0.475, 0.9232], ["O", 0.6477, 0.9649, 0.6429], ["O", 0.4859, 0.4869, 0.827], ["Ca", 0.295, 0.9934, 0.5817], ["O", 0.8645, 0.1087, 0.6013], ["O", 0.4943, 0.9838, 0.9692], ["O", 0.9911, 0.0459, 0.5127], ["Ca", 0.196, 0.4784, 0.5321], ["O", 0.637, 0.3224, 0.9662], ["O", 0.4306, 0.78, 0.9272], ["Ca", 0.263, 0.5879, 0.7716]]}, "definitions": "The barrier for holes is the channel's valence edge less the insulator's, and that for electrons is the insulator's conduction edge less the channel's. By our own rule, the glass's valence edge passes over one filled level for every 20 anions, which in oxides usually puts it 0.2 to 0.7 eV under the highest, and with nitrogen can put it further. Its conduction edge passes over up to as many empty levels that are spread over fewer than ten atoms.", "run_times": ["r²SCAN and HSE06 on the channel's crystal (4 atoms): 11 s on 16 vCPUs (Intel Xeon).", "melt, quench and vibrations of the glass with PET-MAD, 6 runs (109 atoms): 2,020 to 2,781 s each on 4 vCPUs (AMD EPYC).", "r²SCAN relaxation of the glass in the DFT code, 6 runs (109 atoms): 121 to 894 s each on 16 vCPUs (AMD EPYC).", "levels of the glass in the DFT code, once with HSE06 and twice with dielectric-dependent PBE0, 6 runs (109 atoms): 330 to 530 s each on 16 vCPUs (AMD EPYC).", "melt and quench of the insulator on the channel with PET-MAD, 10 runs (292 atoms): 1,151 to 2,296 s each on 16 vCPUs (AMD EPYC).", "r²SCAN relaxation of the stack in the DFT code, 10 runs (382 atoms): 377 to 1,140 s each on 16 vCPUs (AMD EPYC, Intel Xeon)."]}